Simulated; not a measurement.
{"formula": "AlTaO4", "space_group": "Pbcn", "property": "Seebeck coefficient against doping and temperature", "of": {"carriers": "holes"}, "method": {"name": "Boltzmann equation at a constant relaxation time, on HSE06's bands with spin–orbit coupling, as our own script fitted them to its levels and r²SCAN's", "program": "The DFT code and BoltzTraP2 26.3.1", "known_error": "In our only tests with gaps over 1 eV in r²SCAN, on three oxides and TiCoSb, whose gaps reach 2.2 eV, it fell short of all 14 measured coefficients, typically by a third. Our checks add no k-points between the lines that a note describes, so a value can occasionally be off by several times what they show, above all where many bands cross near an edge, as in a supercell."}, "notes": ["Each mass is that of one parabolic band with as many holes and the same conductivity or Seebeck coefficient.", "The values without an axis are for grains of all orientations side by side.", "While one sign of carrier conducts, the coefficient depends on how the relaxation time changes with energy, and not on its length. The second set of values has scattering in proportion to the density of states, which in doped crystals missed measurements by more, nearly always falling short, and sometimes had the wrong sign.", "Doping only moves the Fermi level in the static crystal's bands, which is crude at 10²¹ per cm³. Phonon drag and polarons are left out, and whether the crystal can be so doped or so heated isn't calculated.", "The remaining notes are on the crystal's structure and ground state.", "In a wide-gap oxide of Ti, V, Nb, Ta, Mo or W, the gap in r²SCAN is typically 0 to 15% below the measured edge of absorption, by our tests."], "caution": "Some of these results are doubtful; see the notes after them.", "values": {"net_doping_per_cm3": [1e+18, 1e+19, 1e+20, 1e+21], "seebeck_coefficient_microvolt_per_K": {"300 K": [664, 466, 272, 105], "600 K": [753, 555, 358, 170], "900 K": [807, 609, 411, 219]}, "seebeck_coefficient_with_scattering_by_density_of_states_microvolt_per_K": {"300 K": [604, 406, 213, 59], "600 K": [692, 494, 297, 110], "900 K": [746, 547, 350, 157]}, "seebeck_coefficient_by_axis_microvolt_per_K": {"a": {"300 K": [674, 476, 280, 110], "600 K": [756, 557, 360, 169], "900 K": [805, 606, 408, 215]}, "b": {"300 K": [639, 441, 248, 94], "600 K": [736, 537, 341, 157], "900 K": [790, 592, 394, 202]}, "c": {"300 K": [658, 460, 266, 99], "600 K": [755, 556, 360, 176], "900 K": [817, 619, 421, 232]}}, "conductivity_over_relaxation_time_1e18_per_ohm_m_s": {"300 K": [0.017, 0.17, 1.7, 15], "600 K": [0.013, 0.13, 1.3, 11], "900 K": [0.0095, 0.095, 0.94, 8.5]}, "conductivity_over_relaxation_time_by_axis_1e18_per_ohm_m_s": {"a": {"300 K": [0.029, 0.29, 2.9, 27], "600 K": [0.023, 0.23, 2.3, 20], "900 K": [0.017, 0.17, 1.7, 15]}, "b": {"300 K": [0.0062, 0.061, 0.59, 4.1], "600 K": [0.0039, 0.039, 0.38, 3.2], "900 K": [0.0026, 0.026, 0.26, 2.3]}, "c": {"300 K": [0.017, 0.17, 1.6, 13], "600 K": [0.012, 0.12, 1.2, 10], "900 K": [0.0091, 0.091, 0.9, 8.3]}}, "fermi_level_below_the_valence_band_top_eV": {"300 K": [-0.13, -0.07, -0.01, 0.08], "600 K": [-0.33, -0.21, -0.09, 0.04], "900 K": [-0.56, -0.38, -0.2, -0.01]}, "conductivity_mass_in_electron_masses": {"300 K": [1.6, 1.6, 1.7, 1.9], "600 K": [2.2, 2.2, 2.2, 2.5], "900 K": [3.0, 3.0, 3.0, 3.3]}, "seebeck_mass_in_electron_masses": {"300 K": [3.8, 3.8, 3.8, 3.8], "600 K": [3.7, 3.7, 3.7, 3.7], "900 K": [3.8, 3.8, 3.8, 3.8]}, "highest_power_factor_over_relaxation_time_1e10_W_per_m_K2_s": {"300 K": 18, "600 K": 33, "900 K": 41}, "doping_at_that_power_factor_per_cm3": {"300 K": 5e+20, "600 K": 9e+20, "900 K": 1e+21}, "seebeck_coefficient_at_that_power_factor_microvolt_per_K": {"300 K": 147, "600 K": 176, "900 K": 219}, "gap_of_these_bands_eV": 4.98}, "structure": {"cell": {"a": 4.473, "b": 11.287, "c": 4.758}, "sites": [["Al", "4c", 0, 0.0652, 0.25], ["Ta", "4c", 0, 0.3319, 0.25], ["O", "8d", 0.2261, 0.1873, 0.081], ["O", "8d", 0.2329, 0.0574, 0.577]], "relaxed_in": "r²SCAN", "starting_structure": "a measured one from the Crystallography Open Database"}, "ground_state": {"method": "r²SCAN", "program": "dft", "energy_above_hull_meV_per_atom": 0, "magnetic_order": "none"}, "notes_on_the_results": {"notes": ["The bands are r²SCAN's, corrected by a fit to HSE06's own levels at 38 k-points. Near the edges the fit misses a point that is left out of it by about 4 meV, on average.", "The bands have a gap of 4.98 eV, against a gap of 3.89 eV in r²SCAN with spin–orbit coupling.", "Within 0.3 eV of their top, the valence bands have maxima at a point near k = (0.39, 0, 0) (2 valleys), at Γ (one valley, 0.02 eV lower), at the zone-boundary point k = (0, 0, 0.5) (one valley, 0.20 eV lower), at the zone-boundary point k = (0, 0.5, 0.5) (one valley, 0.27 eV lower) and further off at other points. Here k is in the reciprocal axes of the conventional cell. Valleys with a barrier of under 15 meV between them count as one. Where two bands cross, the interpolation can make the crossing look like a valley.", "The sums count the calculated bands' states within 1.2 eV of the band edges, with BoltzTraP2's limit on the Fermi function's argument (fd._FD_XMAX) set to 60. For the second set, our script finds the mean squared velocity at each energy in bins of 0.005 meV, on up to eight randomly shifted k-meshes.", "BoltzTraP2 interpolated the bands from 446 k-points that symmetry leaves distinct, and misses further points near the edges by about 3 meV. The crystal's lattice planes lie up to 11.3 Å apart, so each k-point near a band edge was put on a line of 12 across the zone, at right angles to those planes. As a check, the sums were repeated with lines of half as many, and with a Fourier series that is smoother from one line to the next, each time with other random shifts. That changes the given tables of Seebeck coefficients and conductivities by 2% or less, with a coefficient's size taken as at least 86 μV/K and at most 500.", "The highest power factor is sought among the dopings of 10¹⁷ to 10²¹ per cm³ that give the coefficient the carriers' own sign, and leave the Fermi level within 0.5 eV of the gap. At 900 K it is still rising at one of those limits."]}, "run_times": {"this_property": ["r²SCAN+SOC single point with band energies, 9 runs (24 atoms, 40 k-points): from 48 s (bands at 40 k-points) to 5.0 min (bands at 68 k-points) on 16 vCPUs, summing to 26 min.", "Gaussian-process model of a hybrid's correction to the bands, 3 runs: 2 to 3 s each on 4 vCPUs (Intel Xeon), summing to 7 s.", "HSE06+SOC single point with band energies, 3 runs (24 atoms, 18 k-points, light settings): from 7.0 min (bands at 12 k-points) to 16 min (bands at 9 k-points) on 16 vCPUs (AMD EPYC), summing to 38 min.", "BoltzTraP2, band interpolation and Boltzmann transport, 3 runs (24 atoms, 20 bands): from 54 s (446 irreducible k-points) to 56 s (302 irreducible k-points) on 4 vCPUs (Intel Xeon), summing to 2.7 min.", "BoltzTraP2, band interpolation and search for valleys (24 atoms, 20 bands, 249 irreducible k-points): 5 s on 4 vCPUs (Intel Xeon).", "Together these used 17 vCPU-hours."]}}